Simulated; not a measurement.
{"film": "amorphous In–Zn oxide (In:Zn = 2:1)", "defect": "a proton", "series": "Protons in whole cells of amorphous In–Ga–Zn oxides, from film to film", "method": "Plane-wave PAW DFT in our DFT code, at the one k-point (¼, ¼, ¼) and at the film's own fixed lattice. r²SCAN found the structures, with the middle of a smooth cutoff at 330 eV in the searches and then at 540 eV. HSE06, DD-PBE0 and HISS are single points at those structures, at 510 eV. DD-PBE0 has 1/ε∞ = 0.246 of exact exchange, by the film's calculated ε∞, and HISS is a double range-separated hybrid. An even number of electrons was relaxed without spin, and then tested for a lower magnetic state in r²SCAN, but not in the hybrids. \"HSE06, relaxed\" has each structure converged again in HSE06. The search alone was at the k-point (½, ½, ½). A site is named by the metals about its O in the perfect film. The proton was relaxed from three starts on every O, and from more on the lower ones, with no anneal of the film. The hydride was relaxed in holes throughout the cell, and again about the lowest. A minimum or a hop wasn't kept if its atoms that move over 0.5 Å are 20 or more, and form a chain across the cell, and so join their own images. A glass can relax for good when it's disturbed. So at low or limiting minima the defect was undone and the film relaxed, and any gain of over 0.05 eV was added back there, and at each minimum that is nearer to that film than to the first. That test can miss a gain, so a low site may still owe some of its depth to one. It can also find a gain that a form hadn't taken, which puts that form too high. H⁻ was also searched at a few single sites of the same cell, at (¼, ¼, ¼) and with its hops. The lowest of those forms count too where, after tests for a chain and for a gain, they lie clearly under the others in r²SCAN or in a hybrid's single point. At −1, H was also searched throughout the cell as a hydroxyl beside two electrons that metals trap, mostly by drawing two metals together as the O between them made way. That search was at (¼, ¼, ¼), and passed over any form whose undoing left the glass itself lower. Each such form has its own correction for images. It had no hops, so how fast it arises is unknown. Hops between those minima were then tried in rounds, the likeliest to carry the flow first, by nudged elastic bands or from guessed saddles, and each saddle was converged and relaxed down both sides. It gets the lesser of their gains, and lies no lower than either. A converged elastic band also joins its own ends, at its top, and a low one that failed to was run longer, with twice the images. A band can step over a narrow saddle or a gain, or pass through a minimum or a hop that spans the cell, and so may join its ends too low. The search paired only minima whose O lie within 3.5 Å in the perfect film, and tried at most two hops between two O. But the film can shift two O together, so a last stage also allowed pairs whose O lie further apart, and any hop that was guessed to be low. It tried those that were likely to lower the way across, in up to six rounds. The long-range barrier is the top of the lowest way that was found from a site to its own periodic image, over the cell's lowest site, without the zero-point energy. The diffusivity D is that of one defect in equilibrium on the whole periodic network, as the mean of three axes. The search aims at the lowest way in any direction, so D is often that of one channel, which repeats from cell to cell. Rates are from harmonic transition-state theory with quantum modes and no thermal expansion, times Skodje and Truhlar's tunnelling factor for a parabolic barrier. A prefactor is one saddle's rate divided by exp(−barrier/kT), so it includes the zero-point energy, which the barrier leaves out. Every method's rate has r²SCAN's prefactor, in which any other mode within 15 cm⁻¹ of zero counts as 15. The modes are the whole cell's, at the search's settings. A site's share of the time includes its vibrations' free energy, and a rate from the lowest site counts only for that site's share. Only the sites and saddles that matter most were converged at 540 eV, and have their own hybrids and modes. The rest keep the search's energies, moved as those moved on average, though a hybrid can reorder them by a few tenths of an eV. A linear fit of ours, of the hybrids' energies to interatomic distances, then picked any further minima of charge +1 that a hybrid might put under the lowest, and up to three of those were converged too. One was passed over if it lay in another relaxed film, or if its own or a neighbour's undoing showed a gain in r²SCAN, or by that fit one of over half its depth in a hybrid. No value is the fit's. It also picked saddles to converge, where their assumed heights made a hybrid's way across seem too low or too high. A step's free energy is never taken as lower than that of either end. Where unconverged minima more than halved D in that way, the weightiest were converged too. A missed hop would make D too low, and a missed deeper site too high. A real film also has rarer and deeper sites than one cell, and other defects that trap, so fewer defects should move more slowly there. A formation energy has the Fermi level at the same method's conduction edge, with the atoms at rest, counts O from ½O₂ and H from ½H₂, and has Kumagai and Oba's correction for a charge's images, as the mean over the cell's converged structures at that charge. The level is the Fermi level at which the lowest forms that were found at the two charges tie, wherever they lie in the cell. It's counted from that edge, so one in the gap is negative. D at the edge is for the Fermi level at the conduction edge, if the proton freely becomes the cell's lowest hydride or, where that was searched, its lowest hydroxyl beside two trapped electrons, which are assumed not to move. It counts H's own three modes in each. A hydride can in fact hop, which may raise it by several decades where the (+1/−1) level is in the gap, while a lower form at −1 would lower it. In, Ga and Zn count as bonded to O within 2.65, 2.35 and 2.5 Å, and to H within 2.45, 2.2 and 2.25. A bond to O is broken or made if it passes that by 0.15 Å on both sides. Each quantity is over those cells that have it.", "film's_making": "The film is modelled by 8 cubic, periodic and stoichiometric cells of 168 atoms, with no surface and no hydrogen of their own. A learned potential cooled each from a melt, at 30 K/ps from 1,900 to 700 K, at no pressure. Most compositions were cooled more slowly, but those like this one then tend to crystallise. r²SCAN relaxed the cells to zero pressure, though a cube keeps a shear stress of about 1 GPa, and aged them: it put a vacancy (neutral, and +2) or a proton at each O, or a hydride beside each metal atom, relaxed, undid that and relaxed again, and kept any form that was over 0.04 eV lower with no O–O or metal–metal bond. A wider search can still find lower ones. A sputtered or ALD film isn't made so, and its structure may differ.", "known_errors": {"sites": "In six cells of different compositions, r²SCAN's search for the proton went on with more starts at every O and about 70% more hops, which lowered the lowest site in one, by 0.06 eV. An anneal by a learned potential, of 32 ps at up to 900 K, then led to a deeper site in two, by 0.12 and 0.18 eV (9 and 15% of the long-range barrier), or in all six, by up to 0.5, if changes that span the cell count. None of those cells was of lowered density. Some of a site's depth in a hybrid may be a gain of the film's that r²SCAN lacks. The remaining tests were of defects at single sites in such films. Forms in five compositions were relaxed again in cells eight times as large, in r²SCAN at the lower cutoff and with no new search. Some bare vacancies then gave their electrons to the band, and fell by 0.4 to 1.5 eV (30% of r²SCAN's gap or more), so the small cell can hold forms that a film wouldn't. They were all three neutral ones whose filled level lay within 0.3 eV of the conduction edge, three of 13 from there to 0.7, and seven of nine at +1 within 0.6, but none of 13 deeper forms. With electrons kept at the defect, 39 levels moved by 0.05 eV (root mean square; 4% of that gap), and 81 formation energies by 0.06, but 20 others, in which more than five atoms move over 0.5 Å, by 0.18 (15%). At the same structures, 16 r²SCAN levels differed in VASP by 0.04 eV, and 40 formation energies by 0.07 (root mean squares; 3 and 5% of the gap). From each method's conduction edge, 29 levels lay on average 0.57 eV higher in r²SCAN than in the RPA with G₀W₀'s edge, and 0.40 higher in HSE06 (19 and 14% of G₀W₀'s gap). DD-PBE0's and HISS's differed from the RPA's by 2 and 5% of it (root mean squares), though their gaps are 17% wider. Those tests were made before the hydroxyl was searched at −1. With about twice the starts its energy stayed within 0.05 eV at 17 of 24 sites, fell at six, by up to 0.3 eV (about 25% of r²SCAN's gap), and rose at one, by 0.4. A site then also starts from the whole cell's other minima, which lowered about one in eight, by a median of 0.3 eV and up to 1.2. Others may be missed by as much. In cells eight times as large, 20 forms with two electrons trapped beside one H were relaxed again too. Five of the nine whose filled level lay over r²SCAN's conduction edge or within 0.3 eV of it gave them to the band, but none of 11 deeper ones. With their electrons kept, their levels moved by 0.05 eV (root mean square; 3% of r²SCAN's gap). With the hydroxyl, 13 r²SCAN levels differed in VASP by 0.02 eV (2% of the gap), and 11 lay on average 0.57 eV over the RPA's, HSE06's 0.36 over, DD-PBE0's 0.04 under and HISS's 0.06 over (19, 12, 1 and 2% of G₀W₀'s gap). The correction for images puts its whole charge at the H, which by a model of two point charges lowers its level by about 0.02 eV.", "diffusion": "In six cells of different compositions, r²SCAN's search went on with more starts at every O and about 70% more hops, but within its limits on which minima it pairs. That moved the barrier by at most 0.04 eV (3%), and D at 300 °C by at most 0.4 of a decade. An anneal by a learned potential, of 32 ps at up to 900 K, then led to a deeper site in two, by 0.12 and 0.18 eV (9 and 15% of the barrier, and about a decade in D), or in all six, by up to 0.5, if changes that span the cell count. In 14 cells the lowest site and the two weightiest saddles were converged again in a cell eight times as large, in r²SCAN at the lower cutoff and with no new search. The heights of 27 saddles moved by 0.12 eV (root mean square; 9% of the mean barrier), and by up to 0.3, while 1 didn't converge. None of those cells was of lowered density. Some of a site's depth in a hybrid may be a gain of the film's that r²SCAN lacks. The remaining tests were of single hops in such films. At the full cutoff and with opposite finite differences, 12 hops' r²SCAN prefactors moved by 0.08 of a decade (root mean square; 20%), but the harmonic approximation itself wasn't tested. At the same structures, 31 r²SCAN barriers differed in VASP by 0.05 eV (root mean square; 6%). Against the RPA at the same structures, 36 barriers of defects with H were on average 12% lower in r²SCAN, and 7 to 8% in HSE06 and DD-PBE0, while HISS's scattered by 12%. For 24 of bare vacancies, the root mean square difference was 5% in HSE06 and DD-PBE0, 10% in r²SCAN and 14% in HISS."}, "lab_check": {"sites": "We found no measured thermodynamic level or formation energy of this defect in an amorphous film, so those and their trends with composition are unchecked. r²SCAN and HSE06 make H a shallow donor in crystalline ZnO, In₂O₃ and β-Ga₂O₃, as H or muonium is observed to be, while DD-PBE0 and HISS put its (+1/−1) level 0.3 eV under β-Ga₂O₃'s conduction edge. In dense amorphous InGaZnO₄ each method makes the lowest H⁺ stabler than the lowest H⁻ up to the conduction edge, in all eight cells, and in HSE06 no neutral atom was stable at any of 58 sites, as measured carriers and muons imply. A hydroxyl beside two trapped electrons, which was searched after that check, is stabler than the cell's lowest H⁺ at the edge in one of them in DD-PBE0 and HISS, and in none in r²SCAN or HSE06. With no bar set, H⁻'s filled level there (at the 50 or so sites where it stood out from the valence band) was on average 27% shallower in HSE06 than a measured state that grows with H but may be OH's, and 3 to 6% deeper in HISS and DD-PBE0. Five of hydrogen's harmonic wavenumbers in crystalline ZnO and In₂O₃ were 5.3% from measured ones in r²SCAN (root mean square, with the stretches' anharmonicity taken out), which just misses our bar of 5%. HSE06's gap of amorphous InGaZnO₄ is 21% under measured ones, and DD-PBE0's and HISS's are 8 to 9% over.", "diffusion": "For H⁺ in crystalline In₂O₃, HSE06's diffusivity at 450 °C was 6 times the measured one, within our bar of 30 times, but its activation energy was 44% (0.21 eV) too high, which misses our bar of 25%. In amorphous InGaZnO₄, HSE06's diffusivity (a geometric mean of eight cells) was off from four measured ones by a factor of 12 (from the logarithms' root mean square), within the bar of 30, being about 12 times too low at 100 °C and 19 times too high at 400. Its activation energy was 54% (0.44 eV) over the slope through those four, which misses the bar of 25%, and the other methods' were 46 to 68% over. The search was widened after the first comparison, in which HSE06 had a factor of 14 and 61%. The four are from one study, by way of a later paper's figure, of films rich in H whose ratio we took to be 1:1:1, and don't lie on one line: deuterium's slope up to 200 °C is 0.89 eV, and H's from 300 °C is 1.29. In crystalline ZnO, where we set no bar as measured slopes disagree, HSE06's diffusivity at 300 °C was about 85 times two measured ones, which traps may lower. Models of films' anneals and transistors' drift that were built on like calculations have missed their tests against measurements."}, "density_g/cm³": 6.48, "cells": 8, "the level (+1/−1) between a cell's lowest forms, with H⁻ alone at −1, from the conduction edge, in eV": {"cells": 7, "mean": {"r²SCAN": 1.36, "HSE06": 1.25, "DD-PBE0": 0.96, "HISS": 0.9, "HSE06, relaxed": 1.21}, "standard_deviation": {"r²SCAN": 0.07, "HSE06": 0.1, "DD-PBE0": 0.1, "HISS": 0.15, "HSE06, relaxed": 0.11}, "least": {"r²SCAN": 1.25, "HSE06": 1.1, "DD-PBE0": 0.81, "HISS": 0.64, "HSE06, relaxed": 1.04}, "most": {"r²SCAN": 1.46, "HSE06": 1.41, "DD-PBE0": 1.12, "HISS": 1.06, "HSE06, relaxed": 1.38}}, "the level (+1/−1) between a cell's lowest forms, with the lower of H⁻ and a hydroxyl beside two trapped electrons, from the conduction edge, in eV": {"cells": 7, "mean": {"r²SCAN": 1.04, "HSE06": 0.86, "DD-PBE0": 0.58, "HISS": 0.56, "HSE06, relaxed": 0.82}, "standard_deviation": {"r²SCAN": 0.15, "HSE06": 0.12, "DD-PBE0": 0.12, "HISS": 0.14, "HSE06, relaxed": 0.12}, "least": {"r²SCAN": 0.73, "HSE06": 0.61, "DD-PBE0": 0.32, "HISS": 0.36, "HSE06, relaxed": 0.56}, "most": {"r²SCAN": 1.14, "HSE06": 1.0, "DD-PBE0": 0.72, "HISS": 0.81, "HSE06, relaxed": 0.96}, "note": "In 5 of those cells it rests on a trap that is shallow in r²SCAN, and half or more of such forms ionised in a larger cell."}, "a cell's lowest formation energy at charge +1, with the Fermi level at the conduction edge, in eV": {"cells": 7, "mean": {"r²SCAN": -1.71, "HSE06": -1.59, "DD-PBE0": -1.3, "HISS": -1.32, "HSE06, relaxed": -1.53}, "standard_deviation": {"r²SCAN": 0.15, "HSE06": 0.19, "DD-PBE0": 0.2, "HISS": 0.21, "HSE06, relaxed": 0.2}, "least": {"r²SCAN": -1.97, "HSE06": -1.92, "DD-PBE0": -1.64, "HISS": -1.69, "HSE06, relaxed": -1.9}, "most": {"r²SCAN": -1.53, "HSE06": -1.3, "DD-PBE0": -1.01, "HISS": -1.02, "HSE06, relaxed": -1.27}}, "a cell's lowest formation energy at charge −1 as H⁻, with the Fermi level at the conduction edge, in eV": {"cells": 8, "mean": {"r²SCAN": 0.98, "HSE06": 0.88, "DD-PBE0": 0.59, "HISS": 0.45, "HSE06, relaxed": 0.85}, "standard_deviation": {"r²SCAN": 0.15, "HSE06": 0.18, "DD-PBE0": 0.18, "HISS": 0.26, "HSE06, relaxed": 0.19}, "least": {"r²SCAN": 0.76, "HSE06": 0.67, "DD-PBE0": 0.38, "HISS": 0.1, "HSE06, relaxed": 0.63}, "most": {"r²SCAN": 1.24, "HSE06": 1.17, "DD-PBE0": 0.87, "HISS": 0.82, "HSE06, relaxed": 1.13}}, "the long-range barrier at charge +1, in eV": {"cells": 7, "mean": {"r²SCAN": 1.32, "HSE06": 1.33, "DD-PBE0": 1.33, "HISS": 1.42, "HSE06, relaxed": 1.32}, "standard_deviation": {"r²SCAN": 0.17, "HSE06": 0.19, "DD-PBE0": 0.19, "HISS": 0.22, "HSE06, relaxed": 0.19}, "least": {"r²SCAN": 1.07, "HSE06": 1.02, "DD-PBE0": 1.02, "HISS": 1.12}, "most": {"r²SCAN": 1.62, "HSE06": 1.66, "DD-PBE0": 1.67, "HISS": 1.79, "HSE06, relaxed": 1.67}}, "D's activation energy from 100 to 400 °C, in eV": {"cells": 7, "mean": {"r²SCAN": 1.22, "HSE06": 1.24, "DD-PBE0": 1.24, "HISS": 1.35, "HSE06, relaxed": 1.25}, "standard_deviation": {"r²SCAN": 0.2, "HSE06": 0.23, "DD-PBE0": 0.23, "HISS": 0.25, "HSE06, relaxed": 0.23}, "least": {"r²SCAN": 0.94, "HSE06": 0.88, "DD-PBE0": 0.88, "HSE06, relaxed": 0.9}, "most": {"r²SCAN": 1.56, "HSE06": 1.64, "DD-PBE0": 1.65, "HISS": 1.76, "HSE06, relaxed": 1.65}}, "the formation energy at charge +1 at the top of the lowest way of hops across a cell, with the Fermi level at the conduction edge, in eV": {"cells": 7, "mean": {"r²SCAN": -0.39, "HSE06": -0.26, "DD-PBE0": 0.03, "HISS": 0.1, "HSE06, relaxed": -0.21}, "standard_deviation": {"r²SCAN": 0.07, "HSE06": 0.1, "DD-PBE0": 0.1, "HISS": 0.1, "HSE06, relaxed": 0.1}, "least": {"r²SCAN": -0.5, "HSE06": -0.44, "DD-PBE0": -0.15, "HISS": -0.09, "HSE06, relaxed": -0.39}, "most": {"r²SCAN": -0.27, "HSE06": -0.14, "DD-PBE0": 0.15, "HISS": 0.2, "HSE06, relaxed": -0.1}}, "log10 of D, in cm²/s, at 100 °C": {"cells": 7, "mean": {"r²SCAN": -18.0, "HSE06": -18.1, "DD-PBE0": -18.2, "HISS": -19.4, "HSE06, relaxed": -18.2}, "standard_deviation": {"r²SCAN": 2.6, "HSE06": 2.9, "DD-PBE0": 3.0, "HISS": 3.2, "HSE06, relaxed": 3.0}}, "log10 of D, in cm²/s, at 200 °C": {"cells": 7, "mean": {"r²SCAN": -14.5, "HSE06": -14.6, "DD-PBE0": -14.6, "HISS": -15.5, "HSE06, relaxed": -14.7}, "standard_deviation": {"r²SCAN": 2.0, "HSE06": 2.3, "DD-PBE0": 2.3, "HISS": 2.5, "HSE06, relaxed": 2.3}}, "log10 of D, in cm²/s, at 300 °C": {"cells": 7, "mean": {"r²SCAN": -12.2, "HSE06": -12.3, "DD-PBE0": -12.3, "HISS": -13.0, "HSE06, relaxed": -12.3}, "standard_deviation": {"r²SCAN": 1.7, "HSE06": 1.9, "DD-PBE0": 1.9, "HISS": 2.1, "HSE06, relaxed": 1.9}}, "log10 of D, in cm²/s, at 400 °C": {"cells": 7, "mean": {"r²SCAN": -10.6, "HSE06": -10.7, "DD-PBE0": -10.7, "HISS": -11.3, "HSE06, relaxed": -10.7}, "standard_deviation": {"r²SCAN": 1.4, "HSE06": 1.6, "DD-PBE0": 1.6, "HISS": 1.8, "HSE06, relaxed": 1.6}}, "log10 of D at the edge, in cm²/s, at 100 °C": {"cells": 7, "mean": {"r²SCAN": -18.0, "HSE06": -18.1, "DD-PBE0": -18.2, "HISS": -19.4, "HSE06, relaxed": -18.2}, "standard_deviation": {"r²SCAN": 2.6, "HSE06": 2.9, "DD-PBE0": 3.0, "HISS": 3.2, "HSE06, relaxed": 3.0}}, "log10 of D at the edge, in cm²/s, at 200 °C": {"cells": 7, "mean": {"r²SCAN": -14.5, "HSE06": -14.6, "DD-PBE0": -14.6, "HISS": -15.5, "HSE06, relaxed": -14.7}, "standard_deviation": {"r²SCAN": 2.0, "HSE06": 2.3, "DD-PBE0": 2.3, "HISS": 2.5, "HSE06, relaxed": 2.3}}, "log10 of D at the edge, in cm²/s, at 300 °C": {"cells": 7, "mean": {"r²SCAN": -12.2, "HSE06": -12.3, "DD-PBE0": -12.3, "HISS": -13.0, "HSE06, relaxed": -12.3}, "standard_deviation": {"r²SCAN": 1.7, "HSE06": 1.9, "DD-PBE0": 1.9, "HISS": 2.1, "HSE06, relaxed": 1.9}}, "log10 of D at the edge, in cm²/s, at 400 °C": {"cells": 7, "mean": {"r²SCAN": -10.6, "HSE06": -10.7, "DD-PBE0": -10.7, "HISS": -11.3, "HSE06, relaxed": -10.7}, "standard_deviation": {"r²SCAN": 1.4, "HSE06": 1.6, "DD-PBE0": 1.6, "HISS": 1.8, "HSE06, relaxed": 1.6}}, "r²SCAN's_energy_at_charge_+1,_over_its_cell's_mean,_by_the_metals_about_the_O_eV": {"InZn2": "-0.40, with a standard deviation of 0.20 over 17 sites", "In2Zn": "-0.37, with a standard deviation of 0.29 over 67 sites", "In3": "-0.20, with a standard deviation of 0.30 over 85 sites", "Zn4": "-0.13, with a standard deviation of 0.37 over 8 sites", "InZn3": "-0.09, with a standard deviation of 0.30 over 40 sites", "In2Zn2": "-0.01, with a standard deviation of 0.37 over 146 sites", "In3Zn": "0.07, with a standard deviation of 0.35 over 237 sites", "In4": "0.23, with a standard deviation of 0.38 over 144 sites"}}